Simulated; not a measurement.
{"formula": "Gd3PuB24", "space_group": "P4/mmm", "property": "Mössbauer parameters", "of": {"nucleus": "155Gd"}, "method": {"name": "r²SCAN", "program": "dft", "known_error": "In our tests its isomer shifts missed 17 measured ones by 0.02 mm/s on average, of a range of 0.7."}, "notes": ["The parameters are for atoms at rest. Velocities are for the γ ray of 86.5 keV. The coupling is eQVzz, for the ground level's tabulated quadrupole moment Q of +1270 mb (Stone, IAEA, INDC(NDS)-0833, 2021). A site's number counts its element's sites in the structure's order.", "The isomer shift is against a source in SmPd₃, from the density at the nucleus by a straight line that is fitted to the measured shifts of 17 sites. Thirteen of those sites are in closely related silicides, and none is in an oxide. In our tests on three metals, Vzz was 0.4 to 1.6 times the measured one.", "Spin–orbit coupling is left out, which can move the gradients at and beside Gd and Pu. In our tests it moved some heavy elements' by next to nothing, and Bi's in Bi₂Se₃ by over half.", "The gradients are those of the magnetic state, whose order, uneven filling of the orbitals or slight distortion can give a site a gradient or an asymmetry that the structure's symmetry forbids.", "The remaining notes are on the crystal's structure and ground state.", "A partly filled 5f shell has several states in r²SCAN, and a calculation can end in one that is up to 0.1 eV per atom above the lowest, with another gap and another ranking of the magnetic orders. In our tests, r²SCAN's volumes for metals with moments on plutonium ran from 6% too small to 10% too large.", "The ground state's moments on plutonium are the spins alone, without the orbital moments that spin–orbit coupling brings. The real moments on plutonium, and their order, may be quite different, and in many such metals they vanish.", "DFT can miss strong correlation in the 5f bands of plutonium, so the real states at the Fermi level may be quite different.", "r²SCAN can give a metal moments that are too large, or that the real one lacks, and can choose the wrong order."], "structure": {"cell": {"a": 4.104, "c": 16.413}, "sites": [["Gd", "1a", 0, 0, 0], ["Gd", "2g", 0, 0, 0.252], ["Pu", "1b", 0, 0, 0.5], ["B", "2h", 0.5, 0.5, 0.0498], ["B", "2h", 0.5, 0.5, 0.1999], ["B", "2h", 0.5, 0.5, 0.2995], ["B", "2h", 0.5, 0.5, 0.4501], ["B", "8t", 0.1992, 0.5, 0.1249], ["B", "8t", 0.1992, 0.5, 0.3745]], "relaxed_in": "r²SCAN", "starting_structure": "a guess, made by putting other elements into another crystal's structure, and relaxing or resizing it with learned potentials"}, "values": {"sites": {"Gd1": {"isomer_shift_mm_per_s": 0.92, "quadrupole_coupling_mm_per_s": null}, "Gd2": {"isomer_shift_mm_per_s": 0.91, "quadrupole_coupling_mm_per_s": 0.16, "Vzz_1e21_V_per_m2": 0.37, "asymmetry": 0.12, "Vzz_axis": "at right angles to c"}}, "mean_isomer_shift_mm_per_s": 0.91}, "ground_state": {"method": "r²SCAN", "program": "dft", "energy_above_hull_meV_per_atom": 1, "magnetic_order": "antiferromagnetic"}, "notes_on_the_results": {"notes": ["At Gd1 the quadrupole coupling comes out as 0.18 mm/s in size. That isn't given as a value, since a coarser mesh of k-points changes it by 0.18 mm/s.", "At Gd2, a coarser mesh of k-points changes the quadrupole coupling by 0.04 mm/s.", "No hyperfine field is given, since in our tests at Eu and Gd its contact part was 3 to 8 times the whole measured field.", "The remaining notes are on the crystal's structure and ground state.", "Spin–orbit coupling takes the ground state's density of states at the Fermi level from 0.17 to 0.21 per eV per atom."]}, "run_times": {"this_property": ["r²SCAN single point with electric field gradients, 2 runs (56 atoms, spin-polarised): 2.2 min (96 k-points) and 3.1 min (210 k-points) on 16 vCPUs (Intel Xeon)."]}}